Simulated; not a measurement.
{"formula": "NbVNiRh", "space_group": "Pmmm", "property": "altermagnetism and spin splitting", "method": {"name": "r²SCAN", "program": "dft", "known_error": "Its classing of a given order agreed with a second analysis for all 137 antiferromagnets in our tests, so it is as sure as the calculated order and structure."}, "notes": ["The remaining notes are on the crystal's structure and ground state.", "r²SCAN can give a metal moments that are too large, or that the real one lacks, and can choose the wrong order."], "structure": {"cell": {"a": 3.808, "b": 3.794, "c": 3.816}, "sites": [["Nb", "1a", 0, 0, 0], ["V", "1d", 0.5, 0, 0.5], ["Ni", "1f", 0.5, 0.5, 0], ["Rh", "1g", 0, 0.5, 0.5]], "relaxed_in": "r²SCAN", "starting_structure": "a calculated one from the Alexandria database"}, "values": {"is_altermagnet": false, "largest_spin_moment_within_a_sphere_μB": 1.05}, "ground_state": {"method": "r²SCAN", "program": "dft", "energy_above_hull_meV_per_atom": 71, "magnetic_order": "antiferromagnetic"}, "notes_on_the_results": {"notes": ["In the calculated order, spins are opposed in 2/3 of the V–V pairs at 3.81 Å and in 2/3 at 5.38 Å. The real crystal's pattern can be another.", "It isn't an altermagnet, since a translation takes one spin's atoms to the other's, which makes the two spins' bands the same at every k-point. None of the orders that were searched is one."]}}